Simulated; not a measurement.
{"formula": "KMnPO4", "space_group": "P-1", "property": "magnetic ground state among collinear orders", "method": {"name": "r²SCAN+U (U = 1.7 eV on Mn)", "program": "dft", "known_error": "On oxides and halides with a U in our tests, it told rightly whether a magnet has a net moment or is an antiferromagnet in 158 of 184, missed measured ordered moments by 0.3 μB on average, and gave an order to 10 of 11 that really have none. Its competing phases and elements may have used one too. Put on one zero, their energies agreed within 0.13 meV per atom in nine of ten, but about one magnetic run in fifty ended in another state."}, "notes": ["The moments are spins alone, and a site's is that within a sphere whose radius is about 0.4 of its atom's shortest bond.", "A label such as Mn1 counts that element's sites, in the structure's order.", "In our tests on oxides of divalent Mn or Ni, the gap in r²SCAN with a U was mostly too narrow, by up to 1.8 eV."], "caution": "Some of these results are doubtful; see the notes after them.", "values": {"magnetic_order": "antiferromagnetic", "kind_of_order_is_decided_in_this_method": true, "net_moment_μB_per_formula_unit": 0.0, "site_moments_μB": {"Mn1": [4.07, -4.07], "Mn2": [4.12, -4.12]}, "list_of_orders": [{"order": "the ground state's order (spins opposed in all of the Mn2–Mn2 pairs at 3.66 Å, all of the Mn1–Mn1 pairs at 4.68 Å, all of the Mn1–Mn2 pairs at 4.90 Å and all at 5.38 Å)", "energy_meV_per_magnetic_atom": -3.8}, {"order": "spins opposed in none of the Mn2–Mn2 pairs at 3.66 Å, all of the Mn1–Mn1 pairs at 4.68 Å, all of the Mn1–Mn2 pairs at 4.90 Å and all at 5.38 Å", "energy_meV_per_magnetic_atom": -3.8}, {"order": "spins opposed in all of the Mn2–Mn2 pairs at 3.66 Å, all of the Mn1–Mn1 pairs at 4.68 Å, all of the Mn1–Mn2 pairs at 4.90 Å and none at 5.38 Å", "energy_meV_per_magnetic_atom": -3.6}, {"order": "parallel spins", "energy_meV_per_magnetic_atom": 0}]}, "structure": {"cell": {"a": 5.49, "b": 8.647, "c": 8.846, "alpha": 87.6, "beta": 89.26, "gamma": 87.82}, "sites": [["K", "2i", 0.2175, 0.0079, 0.1702], ["K", "2i", 0.2387, 0.502, 0.3196], ["Mn", "2i", 0.2759, 0.6756, 0.8951], ["Mn", "2i", 0.312, 0.1552, 0.5816], ["P", "2i", 0.2174, 0.7974, 0.5546], ["P", "2i", 0.23, 0.2996, 0.9069], ["O", "2i", -0.0025, 0.7201, 0.4883], ["O", "2i", 0.0392, 0.7413, 0.0627], ["O", "2i", 0.1737, 0.8282, 0.7234], ["O", "2i", 0.2405, 0.4582, 0.8222], ["O", "2i", 0.2641, 0.9531, 0.4667], ["O", "2i", 0.3523, 0.1727, 0.8112], ["O", "2i", 0.3619, 0.3019, 0.0606], ["O", "2i", 0.4491, 0.6941, 0.5328]], "relaxed_in": "r²SCAN+U (U = 1.7 eV on Mn)", "starting_structure": "a calculated one from the Materials Project"}, "ground_state": {"method": "r²SCAN+U", "program": "dft", "energy_above_hull_meV_per_atom": 0}, "notes_on_the_results": {"notes": ["By their coarse meshes of k-points, the list's energies can be several meV off.", "Spins are opposed in all of the Mn2–Mn2 pairs at 3.66 Å and in none of the Mn1–Mn1 pairs at 4.22 Å. The spins form (101) layers 1.3 to 3.4 Å apart, two up and two down.", "This is the lowest state found from 34 collinear starts. The list's distances and energies, per Mn, are from rougher runs with fewer k-points, on the structure relaxed from parallel spins. With the full k-points, and relaxed only where that promised a gain, this state lies 3.8 meV per Mn below parallel spins. Relaxing this order promised next to no gain, so its structure is the one to which the parallel start relaxed. In rougher runs, whose k-points may differ, another magnetic order has nearly the lowest one's energy, and a gap in r²SCAN+U that is about 0.4 eV narrower. The list leaves out further states, from −3.6 up."]}}